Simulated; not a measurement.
{"step": "Al(CH3CH(CH2)CH3)I2* → AlI2* + CH3CH(CH2)CH3*", "abbreviations": {"CH3CH(CH2)CH3": "isobutyl, C4H9"}, "face": "Al₃Sc(111)", "about": "Part of a network of reactions for the thermal atomic layer deposition of Al3Sc on itself. The slab was cut from the crystal at rev-vdW-DF2's lattice (a = 4.094 Å), and is 7.3 Å thick, with its lowest 50% of atoms held and Al and Sc outermost. In rev-vdW-DF2 it had the lowest surface energy of 9 endings of 5 low-index faces that aren't polar, each in its smallest cell, at chemical potentials midway between those of the film's equilibria with its two neighbouring solids. In rev-vdW-DF2's tests of this slab with Cl, CO and an adatom, a finer k-mesh than the energies' moved an energy of adsorption by up to 0.03 eV (2.3%), a wider cell (where the site was the same) by 0.04 eV (2.8%), and more held layers by 0.11 eV (7.6%), where the percentages are of those energies' mean size.", "method": "Plane-wave PAW DFT in our DFT code. rev-vdW-DF2 made the structures and vibrations, from starts that learned potentials proposed, and r²SCAN+rVV10, optB88-vdW and RPBE are single points on those structures. optB88-vdW is close kin to rev-vdW-DF2, so their agreement shows little, and RPBE has no dispersion, so it binds large fragments too weakly. A star marks what is adsorbed. Each fragment is alone in its cell on a clean face, where a film that grows is crowded and rough. Energies are electronic, with no zero-point energy unless they say so. The slab is Al48Sc16, with its lowest 32 atoms held, in a cell of 1.16 nm² by 25 Å, with a dipole correction. Its k-mesh is 2×2 shifted for structures and 3×3 shifted for energies, which are extrapolated from a Gaussian smearing of 0.2 eV. Each energy had a search for lower electronic states. rev-vdW-DF2's also tested for a magnet, and the other methods have spin only where it found one. Wavenumbers are with the slab held still, so by the reduced mass the stretch of a bond to one of its atoms is too low, by up to about half where that atom is much the lighter. Reactants and products are each at their lowest found, and apart, from runs that aren't among those timed here. Free molecules and solids were relaxed in rev-vdW-DF2 too, in cells and meshes of their own, and each method has one cutoff for them and the slab. Atoms count as bonded within 1.22 times the sum of their covalent radii plus 0.1 Å, and hollows of different stacking aren't told apart.", "search": "The learned potential PET-MAD began 18 scans and 40 guesses with the bonds half made, and refined the lowest, which it also tried at 24 other places. Another learned potential climbed from 32 copies of the lowest tops. DFT tried 4 of the lowest paths, and a lower one may exist. Moves between sites and conformers are taken to be faster than the step. One calculator jumped between all these structures, which is the likely cause of any warning on its trajectory's energy.", "known_errors": ["Against 15 barriers of small molecules on Ru, Rh, Ir and NiAl, derived from measurements (three are those of functionals that match molecular beams, one of them RPBE), the mean absolute error was 0.41 eV (46% of the mean size) in rev-vdW-DF2, 0.50 (55%) in r²SCAN+rVV10, 0.35 (39%) in optB88-vdW and 0.16 (18%) in RPBE. On average rev-vdW-DF2 put the 7 from the gas 0.56 eV (77%) too low, the 5 splittings on the surface 0.29 eV (31%) too low and the 3 recombinations 0.28 eV (22%) too high. In rev-vdW-DF2, 29 differences between them of over 0.2 eV (0.87 on average) were 58% off, and 86% had the right sign. So rev-vdW-DF2 missed our pass mark (0.2 eV and 25%, with differences under 50% off and 85% right in sign). RPBE met it. Trends between faces are barely tested. No measured case had a halogen, a precursor or a large ligand, or was on Mo or a silicide.", "In all 26 whole reactions that were checked against tabulated enthalpies (of metal halides, carbonyls and RuO₄), all four methods put the way from the gaseous precursor to the film too far uphill, by a mean 1.6 to 1.9 eV a molecule (47% to 57% of the mean size). Their spread doesn't show this error, and how it's shared among the steps is unknown.", "A random 162 steps were searched again on PET-MAD alone, about three times as hard and from another seed. In rev-vdW-DF2 its top was over 0.1 eV lower (about 14% of a typical barrier) in 24, and that much higher in 11. Only 10 of the lower ones were converged saddles that lead to the products, and those were at most 0.5 eV lower.", "As a test of the program alone, VASP made r²SCAN+rVV10 single points on the same structures for 1099 steps of smaller fragments without spin. Its barriers differed from our DFT code's by a mean 0.004 eV (0.6% of their mean size), and by at most 0.03."], "outcome": "The top is a saddle that was converged on DFT's forces, with a negative curvature along its mode. DFT relaxations from its two sides gave the structures before and after it. Those could stop at 0.05 eV/Å, so either may be a shelf and no true minimum.", "top_above_the_reactants_eV": {"rev-vdW-DF2": 1.19, "r²SCAN+rVV10": 1.22, "optB88-vdW": 1.16, "RPBE": 1.18, "range": "0.06 eV, 5% of their mean size (0.06 eV without RPBE)"}, "top_above_the_free_molecule_eV": {"rev-vdW-DF2": -1.26, "r²SCAN+rVV10": -1.26, "optB88-vdW": -1.33, "RPBE": 0.22, "range": "1.55 eV, 152% of their mean size (0.07 eV without RPBE)", "signs": "differ, but only by RPBE's"}, "reaction_energy_eV": {"rev-vdW-DF2": 0.51, "r²SCAN+rVV10": 0.5, "optB88-vdW": 0.55, "RPBE": 0.56, "range": "0.06 eV, 11% of their mean size (0.05 eV without RPBE)", "signs": "agree"}, "rates": {"about": "By transition-state theory, at kT/h over the highest in free energy of the top and the two sides, with no tunnelling, diffusion or count of equivalent paths. Where two fragments meet, a constant is per site, and is to be multiplied by both coverages. The adsorbate's atoms vibrate harmonically on a rigid slab, with imaginary modes and those under 50 cm⁻¹ raised to that, which understates the entropy of what is loosely bound.", "°C": [200, 300, 400], "forward": {"rev-vdW-DF2_zero_point_change_to_the_top_eV": -0.03, "rev-vdW-DF2_prefactor_over_the_top_at_300_°C_per_s": "2.6e+12", "log10_rate_constant_per_s": {"rev-vdW-DF2": [0.1, 2.2, 3.8], "r²SCAN+rVV10": [-0.3, 1.9, 3.5], "optB88-vdW": [0.4, 2.5, 4.0], "RPBE": [0.1, 2.3, 3.8], "range": [0.7, 0.6, 0.5], "range_without_RPBE": [0.7, 0.6, 0.5]}}, "backward": {"rev-vdW-DF2_zero_point_change_to_the_top_eV": -0.02, "rev-vdW-DF2_prefactor_over_the_top_at_300_°C_per_s": "2.6e+12", "log10_rate_constant_per_s": {"rev-vdW-DF2": [5.4, 6.7, 7.5], "r²SCAN+rVV10": [4.9, 6.2, 7.2], "optB88-vdW": [6.2, 7.3, 8.1], "RPBE": [6.0, 7.1, 7.9], "range": [1.3, 1.1, 0.9], "range_without_RPBE": [1.3, 1.1, 0.9]}}, "from_the_gas": {"about": "Of an ideal gas that is trapped at every collision, and then either leaves or takes this step, on 15 sites a nm².", "collisions_per_site_and_s_at_10_Pa": [4400.0, 4000.0, 3700.0], "log10_chance_per_collision": {"rev-vdW-DF2": [0.0, 0.0, 0.0], "r²SCAN+rVV10": [0.0, 0.0, 0.0], "optB88-vdW": [0.0, 0.0, 0.0], "RPBE": [-8.3, -7.8, -7.4], "range": [8.3, 7.8, 7.4], "range_without_RPBE": [0.0, 0.0, 0.0]}}}, "in_rev-vdW-DF2": {"apart": {"Al(CH3CH(CH2)CH3)I2*": "Al to 2 Al and 1 Sc; I to 1 Al and 1 Sc; I to 1 Sc", "AlI2*": "Al to 2 Al and 1 Sc; I to 1 Sc (×2)", "CH3CH(CH2)CH3*": "C to 1 Al and 1 Sc; C to 1 Sc; H to 1 Sc"}, "along_the_path": {"before": {"eV_against_the_top_on_the_structures_mesh": -1.08, "parting_Al1–C2_Å": 2.0, "bonded": "Al to 2 Al and 1 Sc; I to 1 Sc; I to 1 Al and 1 Sc"}, "top": {"eV_against_the_top_on_the_structures_mesh": 0.0, "parting_Al1–C2_Å": 2.8, "bonded": "Al to 2 Al and 1 Sc; C to 1 Al; H to 1 Sc; I to 1 Sc"}, "after": {"eV_against_the_top_on_the_structures_mesh": -0.7, "parting_Al1–C2_Å": 4.74, "bonded": "Al to 2 Al and 1 Sc; C to 1 Al and 1 Sc; C to 1 Sc; H to 1 Sc; I to 1 Sc"}}, "at_the_top": {"bonds_to_the_slab_Å": {"Al1–Al(s)": [2.6, 2.89], "Al1–Sc(s)": [2.86], "C2–Al(s)": [2.11], "H6–Sc(s)": [2.23], "I15–Sc(s)": [3.18]}, "own_bonds_Å": {"C2–C5": 1.54, "C5–C7": 1.53, "C5–C11": 1.53, "Al1–I15": 2.61, "Al1–I16": 2.53}, "bader_charge_e": -1.27, "bader_charges_e": {"Al1": 0.85, "C2": -0.64, "C5": 0.1, "C7": 0.02, "C11": 0.02, "I15": -0.68, "I16": -0.69}, "work_function_eV": {"clean": 4.43, "with_it": 4.42}, "d_band_centre_of_the_bonded_atoms_when_clean_eV": 1.95, "largest_move_of_a_slab_atom_Å": 0.38, "wavenumbers_cm-1": "119i 19 25 34 47 54 62 70 84 104 130 142 234 251 290 302 352 357 391 518 530 802 865 927 938 999 1033 1119 1152 1174 1234 1256 1338 1346 1367 1422 1428 1440 1448 2703 2794 2899 2923 2927 2989 2995 2996 3004", "structure_Å": "Al1 0.00 0.00 2.08; C2 2.25 1.63 2.41; H3 1.96 2.69 2.51; H4 1.63 1.13 3.19; C5 3.72 1.41 2.86; H6 4.42 1.47 1.99; C7 4.17 2.53 3.80; H8 5.22 2.39 4.11; H9 3.54 2.54 4.71; H10 4.08 3.52 3.32; C11 3.93 0.04 3.50; H12 3.59 -0.77 2.83; H13 3.35 -0.04 4.43; H14 4.99 -0.13 3.73; I15 -1.51 1.94 2.97; I16 0.35 -1.86 3.76; Sc(s) -1.12 1.40 -0.15; Al(s) 1.82 1.44 0.35; Al(s) 0.43 -1.10 -0.23; Sc(s) 4.71 1.40 -0.22"}}, "notes": ["No barrier was sought between the gas and its adsorbed state."], "run_times": ["a search for a fragment's poses with the learned potential PET-MAD (80 atoms): 892 s on 16 vCPUs (Intel Xeon).", "a search for a step's saddles with the learned potential PET-MAD (80 atoms): 1,081 s on 16 vCPUs (AMD EPYC).", "rev-vdW-DF2 search for a saddle and its ends in our DFT code, with the learned potential PET-MAD choosing the steps, 2 runs (80 atoms): 433 to 766 s each on 16 vCPUs (AMD EPYC, Intel Xeon).", "rev-vdW-DF2 relaxation of a slab in our DFT code (64 atoms): 17 s on 16 vCPUs (AMD EPYC).", "rev-vdW-DF2 single point on a slab in our DFT code, with a search for lower electronic states, 3 runs (64 to 80 atoms): 14 to 196 s each on 16 vCPUs (AMD EPYC, Intel Xeon).", "r²SCAN+rVV10 single point on a slab in our DFT code, with a search for lower electronic states, 2 runs (64 to 80 atoms): 59 to 90 s each on 16 vCPUs (AMD EPYC).", "optB88-vdW single point on a slab in our DFT code, with a search for lower electronic states, 2 runs (64 to 80 atoms): 23 to 39 s each on 16 vCPUs (AMD EPYC).", "RPBE single point on a slab in our DFT code, with a search for lower electronic states, 2 runs (64 to 80 atoms): 12 to 25 s each on 16 vCPUs (AMD EPYC).", "searches for saddles and their ends with a learned potential, and not DFT (80 atoms): 21 s on one shared H100.", "rev-vdW-DF2 force constants of an adsorbate by finite differences in our DFT code, 3 runs (80 atoms): 295 to 543 s each on 16 vCPUs (AMD EPYC, Intel Xeon)."]}